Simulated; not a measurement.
{"title": "On bare monoclinic HfO₂(-111), BF₃ converts the oxide: one Hf atom leaves with F ligands, and the rest of the reagent stays", "sort": "conversion", "process": "A model of a step in thermal atomic layer etching. Materials and reagents are varied systematically, so this pair needn't be a known or workable etch.", "surface": "bare monoclinic HfO₂(-111). The reacting atom is one of the top Hf atoms, chosen for its low coordination. It starts with 6 O as neighbours.", "notation": "Each energy is that of its equation's right side less the left, so it's negative where energy is released. What isn't in square brackets is a gas.", "series": [{"series": "On oxides, BF₃ converts the oxide: a metal atom leaves with F ligands, and the rest of the reagent stays", "what_changes": "the surface", "here": "bare monoclinic HfO₂(-111)"}, {"series": "On bare monoclinic HfO₂(-111), a reagent converts the oxide: one Hf atom leaves with F ligands, and the rest of the reagent stays", "what_changes": "the reagent", "here": "BF₃"}], "method": {"slab": "The slab was cut from the bulk crystal, with 3 trilayers, of which the lowest is held. Its back is bare and relaxed. For this record DFT relaxed all but the 36 held atoms of the slab's 108 (Hf₃₆O₇₂), in a periodic cell of 11.87 by 12.09 Å at 114° (1.31 nm²) that is 27.5 Å high.", "dft": "Plane-wave PAW DFT in our DFT code, with a cutoff of 570 eV (around which the plane waves fade out), the Γ point alone, Gaussian smearing of 0.02 eV and a dipole correction. Each gas is one molecule in a box, at the same cutoff. Structures were converged on r²SCAN+rVV10's own forces, to 0.03 eV/Å unless a doubt says otherwise, by our optimiser, in which a learned potential only chooses the next point. Each energy is then a single point with a search for lower electronic states, magnetic ones included. The values in HSE06-D3(BJ), rev-vdW-DF2, RPBE and ωB97M-V are such single points on r²SCAN+rVV10's structures, and not those methods' own minima or saddles. RPBE has no dispersion term, so can put a state that dispersion binds, as it does a large adsorbed molecule, far too high.", "search": "Each changed surface was searched with the potential PET-MAD-S 1.6, learned from r²SCAN without spin, with D3(BJ) added, in 672 relaxations from random starts, short hot dynamics, ligands placed anew and hops of anions. Only forms in which every ligand is whole and bonded to some metal atom or the new centre, and no other metal atom has moved by over 1.6 Å, were counted. Those counts include a deeper search, from new starts and with more moves of anions, for the surface with 2 B in place of its Hf atom, and 2 F adsorbed. Molecules' shapes and spins were searched with the learned potential OrbMol-v2. DFT relaxed the lowest one or few of each, and its own lowest is given. A lower form may exist."}, "known_errors": ["This sort of step hasn't been checked against measurements on surfaces.", "A search with twice the effort and another seed led DFT to a form of one of the changed surfaces over 0.1 eV lower in 11 of 46 repeated cases (by up to 1.33 eV). Those repeats were made without any deeper search. On halides, slabs with 1.5 to 2.1 times the atoms changed 12 cases' energies by 0.076 eV on average (2.1% of their mean size), and by at most 0.22. VASP, on the same structures and where it found the same total moments, changed 26 cases' energies by 0.035 eV on average (1.3% of their mean size), and by at most 0.18. A finer k-mesh changed 24 cases' energies by 0.007 eV on average (0.2% of their mean size), and by at most 0.08.", "With two or more ligands on the atom, one search alone can miss a far lower form. ", "Molecules and crystals passed our check of the changes between like cases, against measured or tabulated enthalpies, which include the vibrations that these energies lack. r²SCAN+rVV10's mean errors, with their shares of the enthalpies' mean size, were 0.17 eV (5%) for 19 sublimations of halides, 0.10 eV (9%) for 13 gaseous dimers and adducts, 0.31 eV (33%) for 9 gas reactions that each exchange two to four F for Cl (half of it from InF₃ alone) and 0.33 eV (35%) for 4 reactions that form gaseous acetylacetonates. In the first two groups its values mostly lie above the enthalpies. On r²SCAN+rVV10's structures the four shares were 4, 8, 50 and 52% in HSE06-D3(BJ); 11, 10, 39 and 46% in rev-vdW-DF2; 43, 42, 41 and 53% in RPBE; 4, 5, 35 and 24% in ωB97M-V.", "Energies are electronic ones, extrapolated to no smearing, with no zero-point, thermal or entropy terms and no spin–orbit coupling. They hold for this slab and coverage, and the slab's size wasn't varied for this case.", "These are differences between minima. No barrier was calculated, nor any decomposition of the ligands, and each gas is the one written molecule, though some would condense or form larger ones.", "A conversion counts from the free reagent and the bare surface, so it includes the binding of all that stays. The merely adsorbed reagent may lie far lower, so a negative value doesn't show that the oxide is etched."], "values": [{"quantity": "energy of the conversion", "definition": "[the starting surface] + 2 BF₃ → [the surface with 2 B in place of its Hf atom, and 2 F adsorbed] + HfF₄", "eV": {"r²SCAN+rVV10": -1.99, "HSE06-D3(BJ)": -1.73, "rev-vdW-DF2": -1.91, "RPBE": -1.45, "ωB97M-V": -1.95}, "agreement": "The 4 methods with dispersion agree on the sign, and span 0.26 eV, or 13% of r²SCAN+rVV10's value. RPBE, without dispersion, has the same sign as r²SCAN+rVV10."}], "notes": ["In the converted surface, 1 of the surface's own O has changed site. That state's energy includes this, on which the methods can differ much."], "states": {"about": "All of these are r²SCAN+rVV10's, unless a key names another method. An atom's number is its place in the cell, and a bonded neighbour is any atom within about 1.3 times the sum of the covalent radii. A slab's gap and edges are those of the whole thin slab at its k-points, surface states and underside included, so they aren't the material's own. Where a molecule has no bound empty level, its LUMO is a state of its box. The dipole is the whole cell's, and is positive where its positive end is on top. Numbers differ from state to state. Positions are those of the reacting atom, its ligands and their bonded neighbours, or of the atoms around a vacancy, with the vacuum along +z.", "each": [{"state": "the starting surface", "formula": "Hf₃₆O₇₂", "bonded_neighbours_Å": {"Hf99": "O106 1.97, O75 1.99, O96 2.11, O78 2.24, O102 2.26, O105 2.26"}, "bonds_that_tie_it_to_the_surface_Å": {"Hf99": [1.97, 1.99, 2.11, 2.24, 2.26, 2.26]}, "bader_charges_e": {"Hf99": 2.69}, "gap_eV": {"r²SCAN+rVV10": 4.56, "HSE06-D3(BJ)": 5.67}, "band_edges_from_the_vacuum_eV": {"r²SCAN+rVV10": {"highest_filled": -6.86, "lowest_empty": -2.3}, "HSE06-D3(BJ)": {"highest_filled": -7.54, "lowest_empty": -1.87}}, "dipole_e_Å": 0.0, "positions_Å": "O75 -0.26 2.71 12.28; O78 -3.05 3.57 12.62; O96 0.09 5.15 13.83; Hf99 -1.19 3.47 13.87; O102 -2.40 1.60 14.22; O105 -2.34 5.36 14.33; O106 0.33 2.60 14.77"}, {"state": "BF₃", "formula": "BF₃", "bonded_neighbours_Å": {"B1": "F3 1.31, F2 1.31, F4 1.31"}, "bader_charges_e": {"B1": 2.51, "F4": -0.84}}, {"state": "the surface with 2 B in place of its Hf atom, and 2 F adsorbed", "formula": "Hf₃₅B₂O₇₂F₂", "other_starts_relaxed_by_dft_lie_higher_by_eV": [0.02, 0.19, 0.39, 0.43], "bonded_neighbours_Å": {"B108": "O101 1.45, O105 1.46, O75 1.49, O78 1.55", "B109": "O105 1.33, O96 1.39, O104 1.40, Hf93 2.59"}, "bonds_that_tie_it_to_the_surface_Å": {"B108": [1.45, 1.46, 1.49, 1.55], "B109": [1.33, 1.39, 1.4]}, "ligands'_bonds_to_metal_atoms_Å": ["F: F110–Hf89 1.92", "F: F111–Hf83 2.63, F111–Hf88 2.02"], "bader_charges_e": {"B108": 2.44, "B109": 2.43, "F110": -0.72, "F111": -0.77, "sum over the ligands": -1.5}, "gap_eV": {"r²SCAN+rVV10": 4.5, "HSE06-D3(BJ)": 5.63}, "band_edges_from_the_vacuum_eV": {"r²SCAN+rVV10": {"highest_filled": -7.23, "lowest_empty": -2.72}, "HSE06-D3(BJ)": {"highest_filled": -7.94, "lowest_empty": -2.31}}, "dipole_e_Å": -0.26, "positions_Å": "O75 -0.40 2.42 12.36; O78 -2.75 3.41 12.67; Hf83 2.15 9.15 13.39; Hf88 2.10 5.82 13.43; Hf89 -4.20 2.03 13.53; Hf93 -1.05 7.23 13.49; O96 0.14 5.60 14.32; O101 -2.11 1.48 13.82; O104 -2.15 5.57 14.30; O105 -0.93 3.47 14.38; B108 -1.52 2.70 13.30; B109 -0.99 4.80 14.38; F110 -4.06 2.53 15.38; F111 2.44 7.08 14.98"}, {"state": "HfF₄", "formula": "HfF₄", "bonded_neighbours_Å": {"Hf1": "F5 1.89, F2 1.89, F4 1.89, F3 1.89"}, "bader_charges_e": {"Hf1": 2.78, "F2": -0.69, "F3": -0.69, "F4": -0.69, "F5": -0.69}, "homo_lumo_gap_eV": {"r²SCAN+rVV10": 9.38, "HSE06-D3(BJ)": 10.48}, "positions_Å": "Hf1 7.72 7.95 7.55; F2 6.52 6.53 7.22; F3 7.17 9.48 6.59; F4 7.73 8.34 9.40; F5 9.46 7.45 7.01"}]}, "run_times": ["r²SCAN+rVV10 relaxation in our DFT code, with the learned potential PET-MAD choosing the steps, 6 runs (108 to 111 atoms): 40 to 121 s each on 16 vCPUs (AMD EPYC, Intel Xeon).", "r²SCAN+rVV10 single point in our DFT code, with a search for lower electronic states, 6 runs (108 to 111 atoms): 88 to 421 s each on 16 vCPUs (AMD EPYC, Intel Xeon).", "search for low forms with the learned potential PET-MAD and D3(BJ), 3 runs (111 atoms): 1,664 to 4,831 s each on 16 vCPUs (AMD EPYC, Intel Xeon).", "search for low forms with the learned potential PET-MAD and D3(BJ), 2 runs (108 to 111 atoms): 1,807 to 2,414 s each on 32 vCPUs (AMD EPYC).", "rev-vdW-DF2 single point in our DFT code, with a search for lower electronic states, 2 runs (108 to 111 atoms): 42 to 172 s each on 16 vCPUs (AMD EPYC, AMD EPYC 9755).", "RPBE single point in our DFT code, with a search for lower electronic states, 2 runs (108 to 111 atoms): 43 to 102 s each on 16 vCPUs (AMD EPYC, Intel Xeon).", "HSE06-D3(BJ) single point in our DFT code, with a search for lower electronic states (108 atoms): 19 s on one H200.", "ωB97M-V single point in our DFT code, with a search for lower electronic states (108 atoms): 45 s on one H200.", "search for a molecule's low forms with the learned potential OrbMol-v2, 2 runs (4 to 5 atoms): 14 to 16 s each on 8 vCPUs (AMD EPYC, Intel Xeon).", "r²SCAN+rVV10 relaxation of a molecule in our DFT code, with the learned potential OrbMol-v2 choosing the steps, 2 runs (4 to 5 atoms): 15 to 21 s each on 16 vCPUs (AMD EPYC).", "r²SCAN+rVV10 single point of a molecule in our DFT code, with a search for lower electronic states, 2 runs (4 to 5 atoms): 28 to 57 s each on 8 vCPUs (AMD EPYC).", "rev-vdW-DF2 single point of a molecule in our DFT code, with a search for lower electronic states, 2 runs (4 to 5 atoms): 20 to 22 s each on 8 vCPUs (AMD EPYC).", "RPBE single point of a molecule in our DFT code, with a search for lower electronic states, 2 runs (4 to 5 atoms): 10 to 11 s each on 8 vCPUs (AMD EPYC).", "HSE06-D3(BJ) single point of a molecule in our DFT code, with a search for lower electronic states (4 atoms): 23 s on 8 vCPUs (AMD EPYC).", "ωB97M-V single point of a molecule in our DFT code, with a search for lower electronic states (4 atoms): 79 s on 8 vCPUs (AMD EPYC).", "HSE06-D3(BJ) single point in our DFT code, with a search for lower electronic states (111 atoms): 1,310 s on 16 vCPUs (Intel Xeon).", "ωB97M-V single point in our DFT code, with a search for lower electronic states (111 atoms): 4,429 s on 16 vCPUs (AMD EPYC).", "HSE06-D3(BJ) single point of a molecule in our DFT code, with a search for lower electronic states (5 atoms): 11 s on one H200.", "ωB97M-V single point of a molecule in our DFT code, with a search for lower electronic states (5 atoms): 17 s on one H100."]}